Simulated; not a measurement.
{"formula": "La2Ni4SnP3", "space_group": "P-4m2", "property": "relaxed structure and formation energy", "method": {"name": "r²SCAN", "program": "dft", "known_error": "On compounds other than oxides and halides in our tests, it missed measured formation enthalpies by 0.06 eV per atom and volumes by 1.6% on average. Its competing phases and elements may have used any of our builds. Put on one zero, their energies agreed within 0.13 meV per atom in nine of ten, but about one magnetic run in fifty ended in another state."}, "notes": ["A learned potential took the relaxation's first steps, and DFT finished it. No distortion of lower symmetry was looked for, except any that an order of spins or orbitals brings, so the crystal may be unstable against one.", "The values with spin–orbit coupling rest on a further run, with no atom moved. All the others leave it out.", "The hull is built from a list of measured and predicted phases of these elements, in the same method. Most of those were relaxed by a learned potential and then loosely by DFT, which in a few left the potential's cell as it was.", "In our tests the cohesive energies of 22 transition metals missed by 0.4 eV per atom on average, and a compound carries its elements' errors in proportion.", "The states at the Fermi level are averaged over about 0.1 eV.", "A label such as Ni1 counts that element's sites, in the structure's order.", "Our list of phases has no other structure of this formula, so none was compared.", "r²SCAN puts grey tin, the reference for Sn, about 0.1 eV per atom too far below white tin, the metal (against the real difference in Mehl et al., arXiv:2010.07168). So a metal's formation energy can be about 0.1 eV too high for each Sn atom, as our fit to measured intermetallics also finds, with a wide scatter. That changes its energy above the hull only where elemental Sn is a competing phase."], "structure": {"cell": {"a": 4.115, "c": 9.748}, "sites": [["La", "2g", 0, 0.5, 0.2322], ["Ni", "1a", 0, 0, 0], ["Ni", "1b", 0.5, 0.5, 0], ["Ni", "2g", 0, 0.5, 0.6423], ["Sn", "1c", 0.5, 0.5, 0.5], ["P", "1d", 0, 0, 0.5], ["P", "2g", 0, 0.5, 0.8788]], "relaxed_in": "r²SCAN", "before_relaxation": {"source": "a calculated one from the Alexandria database", "space_group": "P-4m2", "cell": {"a": 4.108, "c": 9.895}, "sites": [["La", "2g", 0, 0.5, 0.2319], ["Ni", "1a", 0, 0, 0], ["Ni", "1b", 0.5, 0.5, 0], ["Ni", "2g", 0, 0.5, 0.6455], ["Sn", "1c", 0.5, 0.5, 0.5], ["P", "1d", 0, 0, 0.5], ["P", "2g", 0, 0.5, 0.8782]]}}, "values": {"formation_energy_eV_per_atom": -0.885, "energy_above_hull_meV_per_atom": 106, "cohesive_energy_eV_per_atom": 4.87, "band_gap_eV": 0.0, "states_at_fermi_level_per_eV_per_atom": 0.58, "unenhanced_sommerfeld_coefficient_mJ_per_K2_per_mol_of_atoms": 1.36, "density_g_per_cm3": 7.28, "volume_Å3_per_atom": 16.51, "magnetic_order": "none", "formation_energy_with_spin_orbit_eV_per_atom": -0.886, "band_gap_with_spin_orbit_eV": 0.0, "states_at_fermi_level_with_spin_orbit_per_eV_per_atom": 0.57, "dimensions_of_bonding": 3, "is_polar": false, "nearest_neighbours_Å": {"Ni–P": 2.31, "Ni–Sn": 2.48, "La–Ni": 3.06}, "neighbours": {"La": "8 Ni (4 at 3.06 and 4 at 3.16 Å), 6 P (4 at 3.10 and 2 at 3.32 Å) and 2 Sn at 3.32 Å [1 more P at 3.44 Å]", "Ni1 and Ni2": "4 P at 2.37 Å, 4 Ni at 2.91 Å and 4 La at 3.06 Å [NiP₄ tetrahedron, angles 104 to 120°]", "Ni3": "3 P (1 at 2.31 and 2 at 2.48 Å), 2 Sn at 2.48 Å and 4 La at 3.16 Å", "Sn": "4 Ni at 2.48 Å, 4 P at 2.91 Å and 4 La at 3.32 Å", "P1": "4 Ni at 2.48 Å, 4 Sn at 2.91 Å and 4 La at 3.32 Å [distorted PNi₄Sn₄La₄ cuboctahedron]", "P2": "5 Ni (1 at 2.31 and 4 at 2.37 Å) and 4 La at 3.10 Å"}, "lowest_mixture_of_other_formulas": [{"formula": "LaNi5P3", "space_group": "Cmcm", "share_of_atoms": 0.573, "formation_energy_eV_per_atom": -0.864, "structure_is_from": "the Materials Project"}, {"formula": "LaP", "space_group": "Fm-3m", "share_of_atoms": 0.218, "formation_energy_eV_per_atom": -1.823, "structure_is_from": "the Materials Project"}, {"formula": "LaNiSn2", "space_group": "Cmcm", "share_of_atoms": 0.109, "formation_energy_eV_per_atom": -0.698, "structure_is_from": "the Materials Project"}, {"formula": "Ni6Sn5", "space_group": "C2/c", "share_of_atoms": 0.1, "formation_energy_eV_per_atom": -0.226, "structure_is_from": "our own calculations"}], "energy_above_that_mixture_meV_per_atom": 106}, "notes_on_the_results": {"notes": ["Through its 6 P, La shares faces with 2 La, edges with 2 La, 9 Ni and 2 Sn, and corners with 8 La (La–P–La 128 to 139°), 10 Ni and 4 Sn. Through their 4 P, Ni1 and Ni2 each share edges with 4 La and 4 Ni, and corners with 8 La and 8 Ni (Ni–P–Ni 120°). Through its 3 P, Ni3 shares edges with 5 La and 2 Sn, and corners with 2 La, 10 Ni (Ni–P–Ni 108 to 120°) and 4 Sn. Through its 4 P, Sn shares edges with 4 La, 4 Ni and 4 Sn, and corners with 8 La, 8 Ni and 4 Sn (Sn–P–Sn 180°).", "The formation energy is relative to double hcp La, ferromagnetic fcc Ni, grey Sn and black P (measured enthalpies usually start from red P or else from white P, which lies higher).", "No lower state came from starting with parallel or opposed spins."]}, "run_times": {"relaxation_and_ground_state": ["The learned potential PET-OMat, first guess at the structure, which DFT may not use (10 atoms): 13 s on 4 vCPUs (AMD EPYC).", "r²SCAN single point, 12 runs: from 13 s (10 atoms, 196 k-points, light settings) to 42 s (20 atoms, 98 k-points, spin-polarised, light settings) on 4 vCPUs (AMD EPYC), summing to 5.0 min.", "r²SCAN single point (20 atoms, 128 k-points, spin-polarised, light settings): 27 s on 16 vCPUs (AMD EPYC).", "r²SCAN relaxation (10 atoms, 256 k-points, 5 steps): 10 s on 16 vCPUs (AMD EPYC).", "r²SCAN single point with band energies (10 atoms, 256 k-points, bands at 144 k-points): 12 s on 16 vCPUs (AMD EPYC).", "r²SCAN single point with density of states (10 atoms, 147 k-points, 1,176-point k-mesh for the density of states): 31 s on 4 vCPUs (AMD EPYC).", "r²SCAN+SOC single point with density of states (10 atoms, 147 k-points, 1,176-point k-mesh for the density of states): 23 s on 16 vCPUs (AMD EPYC).", "Together these used 42 vCPU-minutes."]}}